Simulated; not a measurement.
{"formula": "BaMgZn2Ge2", "space_group": "P-3m1", "property": "electric field gradients and quadrupole couplings", "method": {"name": "r²SCAN", "program": "dft", "known_error": "In our tests on 74 crystals, 83 quadrupole couplings of various elements lay typically 10% from the measured ones, and within 25% four times in five, though small ones can be far off."}, "notes": ["The gradients are for atoms at rest. Vzz is the tensor's principal value of largest size. A coupling is the size of eQVzz/h, for the isotope's tabulated quadrupole moment Q (Stone, IAEA, INDC(NDS)-0833, 2021)."], "caution": "Some of these results are doubtful; see the notes after them.", "values": {"sites": {"Ba": {"Vzz_1e21_V_per_m2": -3.36, "asymmetry": 0.0, "isotope": "137Ba", "quadrupole_coupling_size_MHz": 19.2, "highest_NQR_line_MHz": 9.58}, "Mg": {"Vzz_1e21_V_per_m2": 0.12, "asymmetry": 0.0, "isotope": "25Mg", "quadrupole_coupling_size_MHz": 0.585, "highest_NQR_line_MHz": 0.176}, "Zn": {"Vzz_1e21_V_per_m2": 7.33, "asymmetry": 0.0, "Vzz_axis": "along c", "isotope": "67Zn", "quadrupole_coupling_size_MHz": 21.6, "highest_NQR_line_MHz": 6.49}, "Ge": {"Vzz_1e21_V_per_m2": -0.08, "asymmetry": 0.0, "isotope": "73Ge", "quadrupole_coupling_size_MHz": 0.393, "highest_NQR_line_MHz": 0.065}}}, "structure": {"cell": {"a": 4.329, "c": 8.116}, "sites": [["Ba", "1a", 0, 0, 0], ["Mg", "1b", 0, 0, 0.5], ["Zn", "2d", "1/3", "2/3", 0.3294], ["Ge", "2d", "1/3", "2/3", 0.721]], "relaxed_in": "r²SCAN", "starting_structure": "a calculated one from the Alexandria database"}, "ground_state": {"method": "r²SCAN", "program": "dft", "energy_above_hull_meV_per_atom": 49, "magnetic_order": "none"}, "notes_on_the_results": {"notes": ["At Ba, Mg and Ge, a coarser mesh of k-points may change the gradient by up to a quarter, or by 0.04 × 10²¹ V/m² where it is small."]}, "run_times": {"this_property": ["r²SCAN single point with electric field gradients (6 atoms, 3,630 k-points): 14 s on 16 vCPUs (AMD EPYC).", "r²SCAN single point with electric field gradients (6 atoms, 1,800 k-points): 27 s on 4 vCPUs (Intel Xeon).", "Together these used 5.5 vCPU-minutes."]}}